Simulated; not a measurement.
{"formula": "BaLaAl2Ge", "space_group": "Cmcm", "property": "electric field gradients and quadrupole couplings", "method": {"name": "r²SCAN", "program": "dft", "known_error": "In our tests on 74 crystals, 83 quadrupole couplings of various elements lay typically 10% from the measured ones, and within 25% four times in five, though small ones can be far off."}, "notes": ["The gradients are for atoms at rest. Vzz is the tensor's principal value of largest size. A coupling is the size of eQVzz/h, for the isotope's tabulated quadrupole moment Q (Stone, IAEA, INDC(NDS)-0833, 2021). A site's number counts its element's sites in the structure's order."], "caution": "Some of these results are doubtful; see the notes after them.", "structure": {"cell": {"a": 4.238, "b": 28.574, "c": 4.688}, "sites": [["Ba", "4c", 0, 0.2, 0.25], ["La", "4c", 0, 0.5701, 0.25], ["Al", "4c", 0, 0.8881, 0.25], ["Al", "4c", 0, 0.9778, 0.25], ["Ge", "4c", 0, 0.3395, 0.25]], "relaxed_in": "r²SCAN", "starting_structure": "a calculated one, made by putting other elements into a structure from the Materials Project or the Crystallography Open Database and relaxing it with the learned potential PET-OMat"}, "values": {"sites": {"Ba": {"Vzz_1e21_V_per_m2": -2.24, "asymmetry": 0.41, "isotope": "137Ba", "quadrupole_coupling_size_MHz": 12.8, "highest_NQR_line_MHz": 6.58}, "La": {"Vzz_1e21_V_per_m2": -3.63, "asymmetry": 0.16, "isotope": "139La", "quadrupole_coupling_size_MHz": 18.1, "highest_NQR_line_MHz": 3.86}, "Al1": {"Vzz_1e21_V_per_m2": -0.58, "asymmetry": 0.56, "Vzz_axis": "along b (towards a neighbouring Al)", "isotope": "27Al", "quadrupole_coupling_size_MHz": 2.07, "highest_NQR_line_MHz": 0.589}, "Al2": {"Vzz_1e21_V_per_m2": 1.62, "asymmetry": 0.55, "Vzz_axis": "along a", "isotope": "27Al", "quadrupole_coupling_size_MHz": 5.76, "highest_NQR_line_MHz": 1.64}, "Ge": {"Vzz_1e21_V_per_m2": -3.44, "asymmetry": 0.14, "isotope": "73Ge", "quadrupole_coupling_size_MHz": 16.3, "highest_NQR_line_MHz": 2.71}}}, "ground_state": {"method": "r²SCAN", "program": "dft", "energy_above_hull_meV_per_atom": 14, "magnetic_order": "none"}, "notes_on_the_results": {"notes": ["By Löwdin's projections, Al1's p orbital along the axis of Vzz holds 0.74 electrons, and the two across it 0.75 each on average; Al2's p orbital along the axis of Vzz holds 0.77 electrons, and the two across it 0.77 each on average. These counts move charge from anions to cations, so they compare only between sites with like neighbours, and to about 0.03 electron. In our tests an imbalance of under 0.2 electron followed the gradient poorly.", "At Ba, La and Ge, a coarser mesh of k-points may change the gradient by up to a quarter, or by 0.04 × 10²¹ V/m² where it is small."]}, "run_times": {"this_property": ["r²SCAN single point with electric field gradients, 2 runs (10 atoms): 14 s (630 k-points) and 22 s (1,440 k-points) on 16 vCPUs (AMD EPYC).", "r²SCAN single point (10 atoms, 432 k-points): 15 s on 16 vCPUs (AMD EPYC).", "Together these used 14 vCPU-minutes."]}}